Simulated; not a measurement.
{"formula": "Hf2CuSi2", "space_group": "C2/m", "property": "optical response and colour of a metal", "method": {"name": "r²SCAN", "program": "dft", "known_error": "In our tests on 21 metals, its reflectance near 633 nm missed the measured one by 4 percentage points in the median, but by 19 to 28 in copper, TiN and AuAl₂, and in an earlier test by 38 in VN."}, "notes": ["The spectrum is that of independent particles, without local fields or spin–orbit coupling. The free electrons' damping isn't calculated, but taken as 0.1 eV. The transitions between bands are smeared by 0.1 eV, and their lifetimes, which would smooth peaks and dips, are left out.", "A reflectance is a flat surface's at normal incidence, and the colour is that of its mirror reflection in daylight. They and ε are means over polarisations. The film is free-standing and has that mean ε, and the sunlight is AM1.5G. The sphere is far smaller than the wavelength, and a value for a range is a mean over photon energy.", "r²SCAN puts the filled d bands of Cu too high, so any transitions from them begin too low, in a true metal by some tenths of an eV.", "The lowest plasmon is taken as the first energy at which ε₁ rises through zero with an ε₂ under 2, or under 5 if that zero is sharp. The strongest peak of energy loss can lie far higher. Over 8 eV ε₁ often grazes zero, so the plasmon can be many eV wide, and another zero could have counted. Its energy hasn't been tested against measurement."], "values": {"unscreened_plasma_energy_of_free_electrons_eV": 3.56, "least_unscreened_plasma_energy_over_polarisations_eV": 3.22, "polarisation_of_plasmon_and_onset": "in the direction in which the crystal conducts best", "lowest_plasmon_eV": 18.53, "interband_onset_eV": null, "reflectance_percent": {"450 nm": 46, "550 nm": 49, "633 nm": 49, "650 nm": 50}, "permittivity_at_633_nm": {"ε1": 5.1, "ε2": 19}, "interband_ε2": {"0.5 eV": 38, "0.75 eV": 25, "1 eV": 21, "1.25 eV": 25, "1.5 eV": 27, "2 eV": 18, "3 eV": 15, "5 eV": 11}, "colour_CIELAB": {"L*": 75, "a*": -1, "b*": 3, "C*": 3}, "sunlight_absorbed_by_an_opaque_piece_percent": 48, "daylight_through_a_10_nm_film_percent": 24, "width_of_hyperbolic_range_eV": 0.0, "absorption_of_a_small_sphere_in_water_um2_per_um3": {"400 to 700 nm": 13, "700 to 1350 nm": 4.9}, "mean_interband_ε2_from_800_to_2500_nm": 26}, "structure": {"cell": {"a": 9.87, "b": 3.808, "c": 9.469, "beta": 117.54}, "sites": [["Hf", "4i", 0.0078, 0, 0.1769], ["Hf", "4i", 0.1936, 0, 0.6053], ["Cu", "4i", 0.2878, 0, 0.1536], ["Si", "4i", 0.3594, 0, 0.935], ["Si", "4i", 0.4754, 0, 0.6116]], "relaxed_in": "r²SCAN", "starting_structure": "a calculated one from the Alexandria database"}, "ground_state": {"method": "r²SCAN", "program": "dft", "energy_above_hull_meV_per_atom": 9, "magnetic_order": "none"}, "notes_on_the_results": {"notes": ["The free electrons' plasma energy is 3.56 eV (4.0 at 14° from c, 3.4 at 41° from a and 3.2 along b). The plasmon is given for light polarised in the direction in which the crystal conducts best. That polarisation's ε₁ first rises through zero at 0.99 eV, but with an ε₂ of 23 that is too damped to count as a plasmon. The lowest zero that is sharp, or has little loss, is the plasmon at 18.53 eV.", "Up to 8 eV, the mean ε₂ of the transitions between bands has a local peak of 28 at 1.4 eV. For light polarised in the direction in which the crystal conducts best, the ε₂ of the transitions between bands is already over 1 at 0.3 eV, the lowest energy that is looked at, so no onset is given. A clear window, in which it stays under 1 just above the plasmon, is looked for only where the plasmon lies under 5 eV.", "At 633 nm, depending on the polarisation, the reflectance runs from 46 to 52%, a contrast of 6 points.", "The absorption of a small sphere of it in water has no strong, clear peak between 0.5 and 5 eV, but rises to 42 μm² per μm³ by 5 eV. The sphere's plasmon needs ε₁ near −3.5 and a small ε₂.", "From 5.08 eV to 5.97 eV, ε₁ is negative for one polarisation and positive for another, and that is the widest of several such stretches. But to count as hyperbolic it has to be larger in size than ε₂ in both, and no such range is 0.05 eV wide. Within that stretch it comes nearest at 5.52 eV, where ε is −1.2 + 12i nearly perpendicular to the ab plane and 0.85 + 10i at 7° from a."]}, "run_times": {"this_property": ["r²SCAN single point with independent-particle optics (10 atoms, 450 k-points, 148 bands, k·p interpolation between the k-points): 71 s on 16 vCPUs (AMD EPYC)."]}}